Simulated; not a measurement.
{"formula": "Li4CuNi3O8", "space_group": "C2/m", "property": "relaxed structure and formation energy", "method": {"name": "r²SCAN+U (U = 2.4 eV on Ni)", "program": "dft", "known_error": "On oxides and halides with a U in our tests, it missed measured formation enthalpies by 0.03 eV per atom and volumes by 1% on average. Its competing phases and elements may have used any of our builds. Put on one zero, their energies agreed within 0.13 meV per atom in nine of ten, but about one magnetic run in fifty ended in another state."}, "notes": ["A learned potential took the relaxation's first steps, and DFT finished it. No distortion of lower symmetry was looked for, except any that an order of spins or orbitals brings, so the crystal may be unstable against one.", "The hull is built from a list of measured and predicted phases of these elements, in the same method. Most of those were relaxed by a learned potential and then loosely by DFT, which in a few left the potential's cell as it was.", "The energies of the metals with a U, and of O₂, F₂ and Cl₂, each have a shift that is fitted to measured formation enthalpies.", "A label such as Li1 counts that element's sites, in the structure's order.", "The formation energy is relative to bcc Li, fcc Cu, Ni's fitted energy and O₂'s fitted energy.", "Our list of phases has no other structure of this formula, so none was compared.", "The relaxed crystal is itself among the listed phases, one from the Materials Project.", "r²SCAN binds monovalent Cu in oxides too weakly against divalent Cu and the metal, by about 0.1 eV for each Cu atom in our test against measurement. So it makes Cu₂O unstable against CuO and Cu, though the real one is stable.", "In our tests on oxides, the gap in r²SCAN with a U missed measured ones by 0.5 eV on average, and was about as often too wide as too narrow.", "r²SCAN+U can choose the wrong magnetic order, or give one to a crystal that really has none."], "caution": "Some of these results are doubtful; see the notes after them.", "structure": {"cell": {"a": 10.371, "b": 5.504, "c": 5.651, "beta": 122.2}, "sites": [["Li", "2a", 0, 0, 0], ["Li", "2b", 0, 0.5, 0], ["Li", "4f", 0.25, 0.25, 0.5], ["Cu", "2c", 0, 0, 0.5], ["Ni", "2d", 0, 0.5, 0.5], ["Ni", "4e", 0.25, 0.25, 0], ["O", "4i", 0.2546, 0, 0.2358], ["O", "4i", 0.2736, 0, 0.7996], ["O", "8j", 0.0044, 0.2441, 0.7271]], "relaxed_in": "r²SCAN+U (U = 2.4 eV on Ni)", "before_relaxation": {"source": "a calculated one from the Materials Project", "space_group": "C2/m", "cell": {"a": 10.516, "b": 5.574, "c": 5.726, "beta": 122.21}, "sites": [["Li", "2a", 0, 0, 0], ["Li", "2b", 0, 0.5, 0], ["Li", "4f", 0.25, 0.25, 0.5], ["Cu", "2c", 0, 0, 0.5], ["Ni", "2d", 0, 0.5, 0.5], ["Ni", "4e", 0.25, 0.25, 0], ["O", "4i", 0.2531, 0, 0.2329], ["O", "4i", 0.2739, 0, 0.8003], ["O", "8j", 0.0035, 0.245, 0.7265]]}}, "values": {"formation_energy_eV_per_atom": -1.443, "energy_above_hull_meV_per_atom": 29, "band_gap_eV": 0.38, "density_g_per_cm3": 4.81, "volume_Å3_per_atom": 8.53, "magnetic_order": "ferrimagnetic", "kind_of_order_is_decided_in_this_method": true, "net_moment_μB_per_formula_unit": 1.0, "dimensions_of_bonding": 3, "is_polar": false, "nearest_neighbours_Å": {"Cu–O": 1.84, "Ni–O": 1.88, "Li–O": 1.99}, "neighbours": {"Li1 and Li3": "6 O at 2.05 to 2.24 Å [LiO₆ octahedron, angles 81 to 99°]", "Li2": "6 O (2 at 1.99 and 4 at 2.11 Å) [LiO₆ octahedron, angles 84 to 96°]", "Cu": "6 O (4 at 1.84 and 2 at 2.41 Å)", "Ni1 and Ni2": "6 O (4 at 1.88 to 1.90 and 2 at 2.16 Å) [NiO₆ octahedron, uneven bonds, angles 84 to 96°]", "O1": "3 Ni (2 at 1.90 and 1 at 2.16 Å) and 3 Li (2 at 2.05 and 1 at 2.24 Å)", "O2": "2 Ni at 1.88 Å, 3 Li (1 at 1.99 and 2 at 2.09 Å) and 1 Cu at 2.41 Å", "O3": "1 Cu at 1.84 Å, 2 Ni at 1.89 and 2.16 Å and 3 Li (1 at 2.06, 1 at 2.11 and 1 at 2.24 Å)"}, "shortest_distances_of_other_pairs_Å": {"Li–Li": 2.75, "Cu–Ni": 2.75, "Ni–Ni": 2.75, "Li–Cu": 2.83, "Li–Ni": 2.83}, "lowest_mixture_of_other_formulas": [{"formula": "Li2NiO3", "space_group": "C2/m", "share_of_atoms": 0.562, "formation_energy_eV_per_atom": -1.604, "structure_is_from": "the Materials Project"}, {"formula": "LiCuO2", "space_group": "P2_1/c", "share_of_atoms": 0.25, "formation_energy_eV_per_atom": -1.354, "structure_is_from": "OQMD"}, {"formula": "NiO", "space_group": "Fm-3m", "share_of_atoms": 0.188, "formation_energy_eV_per_atom": -1.234, "structure_is_from": "the Materials Project"}], "energy_above_that_mixture_meV_per_atom": 29}, "notes_on_the_results": {"notes": ["Through their 6 O, Li1 and Li3 each share edges with 6 Li, 2 Cu and 4 Ni, and corners with 6 Ni. Through its 6 O, Li2 shares edges with 6 Li and 6 Ni, and corners with 6 Cu. Through its 6 O, Cu shares edges with 6 Li and 6 Ni, and corners with 6 Li. Through its 6 O, each Ni shares edges with 6 Li, 2 Cu and 4 Ni, and corners with 6 Li.", "Occupations of the d shells' natural orbitals, out of 1 for each spin, with U = 2.4 eV on Ni: Ni1, majority 1.00 × 3, 0.99, 0.58 and minority 1.00 × 3, 0.35, 0.25; Ni2, majority 1.00 × 3, 0.99, 0.59 and minority 1.00 × 3, 0.37, 0.22.", "The electrons with a U may settle in several states, and this is the lowest that a search found in this cell.", "Whether the band gap is direct is left open, since the calculated cell is nearly 4 copies of a smaller one, whose bands it folds together."]}, "run_times": {"relaxation_and_ground_state": ["r²SCAN+U single point, 8 runs (16 atoms): from 15 s (48 k-points, spin-polarised, light settings) to 36 s (4×4×4 k-mesh, spin-polarised) on 4 vCPUs (Intel Xeon), summing to 3.2 min.", "r²SCAN+U single point, 14 runs (spin-polarised): from 9 s (16 atoms, 135 k-points, light settings) to 48 s (32 atoms, 64 k-points, light settings) on 16 vCPUs (Intel Xeon), summing to 6.2 min.", "r²SCAN+U search for the lowest filling of the orbitals, 3 runs (16 atoms, 16 k-points, spin-polarised, light settings): 21 to 55 s each on 4 vCPUs (Intel Xeon), summing to 2.1 min.", "r²SCAN+U relaxation (16 atoms, 135 k-points, spin-polarised, 7 steps): 22 s on 16 vCPUs (Intel Xeon).", "r²SCAN+U single point with band energies, 3 runs (16 atoms, 384 k-points, spin-polarised): from 21 s (bands at 50 k-points) to 78 s (bands at 244 k-points) on 16 vCPUs (Intel Xeon), summing to 2.1 min.", "Together these used 2.7 vCPU-hours."]}}